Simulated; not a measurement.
{"formula": "SbAsSe3", "space_group": "P2_1/m", "property": "orbital make-up of the electronic states", "method": {"name": "r²SCAN+rVV10, with Löwdin's projections of the states", "program": "our DFT code", "known_error": "In our tests on 61 crystals, our DFT code and VASP agreed within 0.05 eV on a centre and 1 point on a share nine times in ten, but another choice of orbitals often changes a share by 10 to 60% of itself, and typically moves a centre by 0.1 eV, or by 0.3 for an early metal's d and 0.7 for a metal's p."}, "notes": ["Our DFT code projects the states on free atoms' orbitals, made orthogonal by Löwdin's method, and our own script averages over energy, so counts and shares are approximate.", "A shell's centre is the mean energy of the middle 80% of its filled states, over all its element's atoms, and its marks are the means around their 10% and 90% points. Its count includes its share of the bonds, so a formally empty shell has one too.", "Energies are from the valence-band top, and states are counted down to −17 eV. A shell may have gaps between its marks, so its centre is a mean and needn't be a level. Weight in a distant band can pull a mark far out, and the centre too.", "The shares of the highest filled and the lowest empty state are means over any states that are degenerate with them. Those within 0.3 eV can differ, since a flatter band nearby can outweigh that state.", "The rest of the states lies in shells that aren't named, such as most elements' outer s, or in no orbital, as between the atoms.", "These states are calculated without spin–orbit coupling, which would split Sb 5p and Se 4p."], "caution": "The crystal's structure or ground state is in some doubt; see the notes after the results.", "values": {"filled_shells": {"Sb 5s": {"electrons_per_atom": 1.9, "centre_eV": -8.62, "lower_mark_eV": -13.2, "upper_mark_eV": -1.7}, "Sb 5p": {"electrons_per_atom": 2.6, "centre_eV": null, "lower_mark_eV": null, "upper_mark_eV": -1.8}, "As 4s": {"electrons_per_atom": 1.9, "centre_eV": -10.48, "lower_mark_eV": -14.8, "upper_mark_eV": -2.7}, "As 4p": {"electrons_per_atom": 2.7, "centre_eV": null, "lower_mark_eV": null, "upper_mark_eV": -2.0}, "Se 4p": {"electrons_per_atom": 4.3, "centre_eV": -2.77, "lower_mark_eV": -6.3, "upper_mark_eV": -0.8}}, "shares_within_0.3_eV_of_the_valence_band_top_percent": {"Se 4p": 79, "Sb 5s": 8, "Sb 5p": 5, "As 4s": 3, "As 4p": 3, "the rest": 3}, "shares_within_0.3_eV_of_the_conduction_band_bottom_percent": {"As 4p": 38, "Se 4p": 36, "Sb 5p": 15, "Sb 5s": 4, "the rest": 6}, "shares_of_the_highest_filled_state_percent": {"Se 4p": 82, "Sb 5s": 8, "Sb 5p": 5, "As 4s": 2, "As 4p": 1, "the rest": 2}, "shares_of_the_lowest_empty_state_percent": {"Se 4p": 40, "As 4p": 20, "Sb 5p": 19, "Sb 5s": 12, "As 4s": 1, "the rest": 8}}, "structure": {"cell": {"a": 6.014, "b": 3.999, "c": 10.818, "beta": 87.35}, "sites": [["Sb", "2e", 0.2708, 0.25, 0.4328], ["As", "2e", 1.0042, 0.25, 0.8567], ["Se", "2e", 0.625, 0.25, 0.7427], ["Se", "2e", 0.764, 0.25, 1.0446], ["Se", "2e", 0.8611, 0.25, 0.3755]], "relaxed_in": "r²SCAN+rVV10", "starting_structure": "a calculated one from the Alexandria database"}, "ground_state": {"method": "r²SCAN+rVV10", "program": "our DFT code", "energy_above_hull_meV_per_atom": 102, "magnetic_order": "none"}, "notes_on_the_results": {"notes": ["Part of Sb 5p lies far down, among the s bands, which pull its lower mark down to −11.3 eV, and can pull its centre too, which comes out at −4.22 eV, so neither is given as a value.", "Part of As 4p lies far down, among the s bands, which pull its lower mark down to −10.6 eV, and can pull its centre too, which comes out at −4.31 eV, so neither is given as a value.", "The remaining notes are on the crystal's structure and ground state.", "The crystal's relaxation moved far from the starting structure.", "Another structure of this formula, one from Alexandria in space group Pnma, lies 88 meV per atom below the crystal.", "In r²SCAN+rVV10, a gap as narrow as this crystal's is often half the real one, or less."]}, "run_times": {"this_property": ["Our DFT code, r²SCAN+rVV10 single point with density of states (10 atoms, 120 k-points, 630-point k-mesh for the density of states): 27 s on 16 vCPUs (AMD EPYC)."]}}